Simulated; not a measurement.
{"formula": "Sm(HCO2)3", "space_group": "R3m", "property": "orbital make-up of the electronic states", "method": {"name": "r²SCAN, with Löwdin's projections of the states", "program": "our DFT code", "known_error": "In our tests on 61 crystals, our DFT code and VASP agreed within 0.05 eV on a centre and 1 point on a share nine times in ten, but another choice of orbitals often changes a share by 10 to 60% of itself, and typically moves a centre by 0.1 eV, or by 0.3 for an early metal's d and 0.7 for a metal's p."}, "notes": ["Our DFT code projects the states on free atoms' orbitals, made orthogonal by Löwdin's method, and our own script averages over energy, so counts and shares are approximate.", "A shell's centre is the mean energy of the middle 80% of its filled states, over all its element's atoms, and its marks are the means around their 10% and 90% points. Its count includes its share of the bonds, so a formally empty shell has one too.", "What a shell has below the lowest energy that is counted, as in the 2s bands of N, O and F, is left out, so its count can be short.", "Energies are from the valence-band top, and states are counted down to −12 eV. A shell may have gaps between its marks, so its centre is a mean and needn't be a level. Weight in a distant band can pull a mark far out, and the centre too.", "The shares of the highest filled and the lowest empty state are means over any states that are degenerate with them. Those within 0.3 eV can differ, since a flatter band nearby can outweigh that state.", "The rest of the states lies in shells that aren't named, such as most elements' outer s, or in no orbital, as between the atoms. Most metals' empty p shells aren't projected on, so their neighbours' counts and shares take in part of that weight.", "The d shell of Sm is wide enough to take in part of the neighbours' states, so its weight in the filled states can be too high.", "The remaining notes are on the crystal's structure and ground state.", "Sm is calculated as trivalent, with its 4f electrons held in the core, so their moment and levels are left out. Its PAW file is pslibrary's, regenerated with an added f projector that was set by agreement with VASP.", "Sm's empty 4f level may really lie below the conduction band, and narrow the gap.", "The gap in r²SCAN is usually too narrow, unless a real 4f level lies inside it."], "structure": {"cell": {"a": 10.493, "c": 4.029}, "sites": [["Sm", "3a", 0, 0, 0], ["H", "9b", 0.1614, 0.8386, 0.469], ["C", "9b", 0.18, 0.82, 0.2101], ["O", "9b", 0.1329, 0.8671, 0.9834], ["O", "9b", 0.2489, 0.7511, 0.162]], "relaxed_in": "r²SCAN", "starting_structure": "a measured one from the Crystallography Open Database"}, "values": {"filled_shells": {"Sm 5d": {"electrons_per_atom": 1.1, "centre_eV": -3.8, "lower_mark_eV": -7.7, "upper_mark_eV": -1.0}, "H 1s": {"electrons_per_atom": 0.8, "centre_eV": -5.5, "lower_mark_eV": -9.1, "upper_mark_eV": -0.5}, "C 2p": {"electrons_per_atom": 2.0, "centre_eV": -5.79, "lower_mark_eV": -8.8, "upper_mark_eV": -3.6}, "O 2p": {"electrons_per_atom": 4.7, "centre_eV": -3.09, "lower_mark_eV": -7.1, "upper_mark_eV": -0.6}}, "shares_within_0.3_eV_of_the_valence_band_top_percent": {"O 2p": 78, "H 1s": 10, "C 2p": 4, "Sm 5d": 2, "the rest": 5}, "shares_within_0.3_eV_of_the_conduction_band_bottom_percent": {"C 2p": 52, "O 2p": 29, "Sm 5d": 12, "the rest": 7}, "shares_of_the_highest_filled_state_percent": {"O 2p": 78, "H 1s": 9, "C 2p": 5, "Sm 5d": 3, "the rest": 6}, "shares_of_the_lowest_empty_state_percent": {"C 2p": 51, "O 2p": 28, "Sm 5d": 14, "the rest": 7}}, "ground_state": {"method": "r²SCAN", "program": "our DFT code", "energy_above_hull_meV_per_atom": 125, "magnetic_order_without_4f_moments": "none"}, "run_times": {"this_property": ["Our DFT code, r²SCAN single point with density of states (13 atoms, 7×7×7 k-mesh, 15×15×15 k-mesh for the density of states): 26 s on 16 vCPUs (AMD EPYC)."]}}